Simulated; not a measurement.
{"formula": "Co2VSn", "space_group": "Fm-3m", "property": "Raman spectrum", "method": {"name": "harmonic modes at Γ, from force constants by displacements in r²SCAN", "program": "The DFT code, with our own scripts for the modes and their symmetries", "known_error": "In our tests on 8 metals, half of 23 measured Raman lines were met within 2.1%, but three were 13 to 15% off."}, "notes": ["The lines' areas aren't calculated.", "Scattering by magnons is left out.", "The k-points can move a metal's low modes far: in our tests a denser mesh raised one by half in one metal, and made a large imaginary one real in another.", "The values leave out spin–orbit coupling.", "The remaining notes are on the crystal's structure and ground state.", "r²SCAN can give a metal moments that are too large, or that the real one lacks, and can choose the wrong order."], "caution": "Some of these results are doubtful; see the notes after them.", "structure": {"cell": {"a": 5.975}, "sites": [["Co", "8c", 0.25, 0.25, 0.25], ["V", "4a", 0, 0, 0], ["Sn", "4b", 0.5, 0.5, 0.5]], "relaxed_in": "r²SCAN", "starting_structure": "a measured one from the Crystallography Open Database"}, "values": {"lines_allowed_by_symmetry": 1, "strongest_line_cm-1": 216, "strongest_line_percent_of_area": null, "strongest_line_efficiency_1e-9_per_cm_per_sr": null, "total_efficiency_1e-9_per_cm_per_sr": null, "lines": [{"frequency_cm-1": 216, "symmetry": "T2g", "kinetic_energy_and_motion": "Co 100%"}], "optical_modes_by_where_symmetry_allows_them": {"Raman": "T2g", "infrared": "2T1u"}}, "ground_state": {"method": "r²SCAN", "program": "dft", "energy_above_hull_meV_per_atom": 0, "magnetic_order": "ferromagnetic"}, "notes_on_the_results": {"notes": ["In r²SCAN the crystal has no gap, so any laser would be in resonance.", "Its harmonic spectrum, by frozen waves, isn't settled, since shifts of the atoms by about 0.003 Å changed the energy or the moments by more than harmonic forces allow. So its stability isn't known, and the same may have spoilt the numbers here."]}, "run_times": {"this_property": ["r²SCAN finite-difference Γ-point phonons with their ground state (4 atoms, 16×16×16 k-mesh, spin-polarised): 2.0 min on 16 vCPUs (AMD EPYC)."]}}